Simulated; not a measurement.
{"formula": "CsLiHgS2", "space_group": "Cmme", "property": "point defect", "of": {"defect": "Ba on Cs's site"}, "method": {"name": "DD-RSH-CAM supercell at one k-point, with the atoms held where r²SCAN+rVV10 left them after a search in PBEsol, and corrected for its size", "program": "VASP 6.6.1, with our DFT code for the band gap and the permittivities, and pydefect 0.10.1 for the correction", "known_error": "Seventeen donors' levels were 0.19 eV from measured ones on average, but the six deeper than 0.1 eV were 0.4 off and the worst 1.7."}, "notes": ["Charges from +1 to −1 were calculated, in a supercell of 50 atoms whose images lie 9.9 Å apart. There, at one mean-value k-point, away from Γ, VASP relaxed 13 defect structures with PBEsol, and then, with r²SCAN+rVV10, the best at each charge that the defect held. A relaxation stops, often at its first step in the second functional, once it is predicted to gain under 4 meV more in the first or 8 meV in the second, and that gain is counted. One that runs out of steps may have up to 50 meV left. The size correction (after Kumagai and Oba) uses a static permittivity of 7.2 to 9.1 by axis.", "VASP then ran DD-RSH-CAM on four of the defect's structures and on the perfect cell, with the atoms held. Those are the states that were stable in r²SCAN or might become so, and the hybrid hasn't tested any other charge. The valence-band top is the perfect cell's highest level, moved by r²SCAN's step from its k-point to the true top, and the gap of 4.4 eV is DD-RSH-CAM's by our DFT code. These values leave out spin–orbit coupling, which narrows the ground state's gap by 0.20 eV. DD-RSH-CAM's share of exact exchange falls from 100% at short range to 24% at long range, which is the inverse of the crystal's electronic permittivity, and is half way between at 0.4 Å.", "This Ba has its usual valence at a charge of +1, so at −1 the last electrons may be trapped on the host's atoms beside it. Only the nearest neighbours are listed, so longer bonds may be left out.", "The remaining notes are on the crystal's structure and ground state.", "The gap in r²SCAN+rVV10 is typically 20 to 30% too narrow, by our tests.", "With spin–orbit coupling a gap in r²SCAN+rVV10 is usually too narrow, so it needn't be nearer the real one than the gap without."], "caution": "Some of these results are doubtful; see the notes after them.", "values": {"host_band_gap_eV": 4.41, "stable_charges": [1, -1], "transition_levels": [{"charges": "+1/-1", "above_valence_band_eV": 3.25, "below_conduction_band_eV": 1.16}]}, "structure": {"cell": {"a": 6.146, "b": 14.265, "c": 6.137}, "sites": [["Cs", "4g", 0, 0.25, 0.26], ["Li", "4a", 0.25, 0, 0], ["Hg", "4d", 0, 0, 0.5], ["S", "8m", 0, 0.1057, 0.7886]], "relaxed_in": "r²SCAN+rVV10", "starting_structure": "a guess, made by putting other elements into another crystal's structure, and relaxing or resizing it with learned potentials"}, "ground_state": {"method": "r²SCAN+rVV10", "program": "our DFT code", "energy_above_hull_meV_per_atom": 0, "magnetic_order": "none"}, "notes_on_the_results": {"notes": ["As the Fermi level rises through the gap, the defect's charge goes from +1 to −1. (+1/−1) lies 3.25 eV above the valence-band top and 1.16 eV below the conduction-band bottom. It takes more than one electron at once (negative U), and there the charge 0 lies 0.17 eV higher.", "Counting from the valence-band top, the study from r²SCAN+rVV10's energies, in HSE06's gap of 3.5 eV, has (+1/0) at 2.27 eV; (0/−1) unsettled at 2.94 eV. That puts (+1/0) 1.22 eV below HSE06's conduction-band bottom. That study's energy at a charge of 0 isn't plain r²SCAN's, whose self-interaction tends to spread a carrier. The trapped electron's energy is taken from its orbital, as calculated in the same structure without that carrier. Not all of that study's levels are settled.", "At a charge of +1, it has 8 S at 3.49 to 3.63 Å, 2 Hg at 3.81 Å, 4 Li at 4.25 to 4.32 Å and 2 Cs at 4.30 to 4.34 Å, where Cs had 8 S at 3.55 to 3.84 Å, 2 Hg at 3.86 Å, 4 Li at 4.20 Å and 2 Cs at 4.26 Å. At a charge of −1, it has 8 S at 2.98 to 3.77 Å, 2 Hg at 3.59 to 3.82 Å, 4 Li at 4.07 to 4.27 Å and 2 Cs at 4.24 to 4.26 Å, where Cs had 8 S at 3.55 to 3.84 Å, 2 Hg at 3.86 Å, 4 Li at 4.20 Å and 2 Cs at 4.26 Å, and 2 Hg atoms have moved 0.8 to 0.9 Å off their sites.", "With self-interaction taken out, the study in r²SCAN traps an electron 1.22 eV from the conduction-band bottom, at a charge of 0. Methods can differ by half an eV or more on such a carrier, even on one structure.", "The remaining notes are on the crystal's structure and ground state.", "Learned potentials relaxed some other structures of this formula and put them higher, and DFT didn't calculate them, so one may still be lower."]}, "run_times": {"this_property": ["Our DFT code, r²SCAN DFPT permittivity and Born charges with their ground state (10 atoms, 36 k-points, further k-points of its own for the field's response): 19 s on 16 vCPUs (Intel Xeon).", "Our DFT code, RPA@r²SCAN dielectric matrix at one q-point with its ground state (10 atoms, 4 k-points, 1,122 empty bands, 150 eV screening cutoff): 19 s on 16 vCPUs (AMD EPYC).", "Our DFT code, DD-RSH-CAM single point (10 atoms, 36 k-points): 24 s on 16 vCPUs (AMD EPYC).", "Our DFT code, DD-RSH-CAM's screened stand-in single point with band energies (10 atoms, 36 k-points, bands at 4 k-points): 50 s on 16 vCPUs (AMD EPYC).", "Our DFT code, r²SCAN single point, 2 runs (10 atoms): 8 s (36 k-points) and 15 s (144 k-points) on 4 vCPUs (Intel Xeon).", "Our DFT code, r²SCAN single point with band energies, 4 runs (10 atoms): from 5 s (90 k-points, bands at 4 k-points) to 22 s (36 k-points, bands at 64 k-points) on 4 vCPUs, summing to 54 s.", "Our DFT code, HSE06 single point with band energies (10 atoms, 36 k-points, bands at 4 k-points): 46 s on 16 vCPUs (AMD EPYC).", "Our DFT code, r²SCAN DFPT Γ-point phonons, permittivity and Born charges with their ground state (10 atoms, 36 k-points, further k-points of its own for the field's response): 15 s on 16 vCPUs (AMD EPYC).", "pydefect, finite-size charge corrections, 20 runs: 1 to 4 s each on 4 vCPUs (AMD EPYC), summing to 44 s.", "Its runs, timed or not, include those on the perfect crystal, and the semilocal search for the defect's structures."]}}